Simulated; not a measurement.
{"material": "amorphous SiO₂/largely crystalline HfO₂ with an oxide layer of 50% Mg and 50% U", "family": "dipole layers between amorphous silica and largely crystalline hafnia", "design": {"dopant": "U", "codopant": "Mg", "share": 50}, "added_cations_1e14_per_cm2": {"Mg": 3.63, "U": 3.63}, "method": "Learned potentials made this structure. NEP89 quenched the two films, and PET-MAD relaxed them, and then, with every mass set to 25 u, melted the middle of the stack at 5000 K, held it at 3200 K for 4.5 ps, cooled it to 1400 K in 9 ps and then to 100 K, and relaxed it. r²SCAN at 500 eV (PAW, Γ point, dipole correction) then relaxed it for up to 12 steps, towards 0.12 eV/Å. Atoms tagged 0 stayed where the potentials put them, and those tagged 2 moved as one body. The undoped stacks' and crystalline oxides' values were calculated beforehand in the DFT code, with the same PAW files. A threshold shift is the vacuum step of a blank, which is the same stack with a layer of HfO₂, less this stack's.", "check_against_measurements": "This method missed its check: for six elements, differences between mean shifts were 0.32 V off, where 0.25 was allowed and predicting no change gives 0.44. That supports a large change's direction, and not its size. The other quantities are unchecked. No measured shift was compared for U.", "limits": "There is no silicon channel, gate metal or fixed charge, and the layer was put at the interface by hand. The potentials have no explicit long-range electrostatics. PET-MAD's energies favour large dipoles more than r²SCAN's do, so it probably exaggerates differences between layers. The slab's free faces can set its gap. The melt's height is fixed by an assumed volume for each oxide, which the added thickness mostly repeats.", "note": "This is one small glass. Its step scatters from glass to glass by 0.6 to 1.2 V, depending on the layer, so only the mean of many is a prediction. A state's shares are as the DFT code divides it among the atoms, and another division would give other shares.", "zero_of_the_shifts": "The blank only adds HfO₂ to HfO₂, which should shift nothing, yet its vacuum step lies 0.26 ± 0.05 V from that of the stack with no layer, for an unknown cause. So the zero of these shifts is unsure by about that much, and those from the blank were mostly more negative than the measured ones.", "threshold_shift_of_all_cells_V": {"mean": -0.366, "standard_error": 0.068, "cells": 126, "mean_from_the_stack_with_no_layer": -0.092}, "r2SCAN": {"vacuum_step_hafnia_less_silica_eV": 0.21, "slab_gap_eV": 1.115, "highest_filled_state_shares": {"O": 0.93, "Si": 0.0, "Hf": 0.04, "Mg": 0.0, "U": 0.03}, "lowest_empty_state_shares": {"O": 0.11, "Si": 0.0, "Hf": 0.01, "Mg": 0.0, "U": 0.88}, "threshold_shift_V": -1.176, "largest_force_left_eV_per_angstrom": 0.119, "dopants": {"Mg": {"effective_coordination_number": 3.97, "oxygen_bond_angstrom": 2.029, "share_of_its_oxygens_on_Si": 0.41, "share_of_its_oxygens_on_Hf": 0.59}, "U": {"effective_coordination_number": 4.86, "oxygen_bond_angstrom": 2.034, "share_of_its_oxygens_on_Si": 0.35, "share_of_its_oxygens_on_Hf": 0.55}}, "Si_O_Si_bridges": 39, "oxygens_on_one_Si": 18, "O_O_bonds": 0}, "HSE06_on_that_structure": {"vacuum_step_hafnia_less_silica_eV": 0.197, "slab_gap_eV": 2.347}, "structure_from_the_learned_potentials": {"cell_angstrom": [10.5, 10.5, 29.0], "elements": "O Si Si Si O O O Si O O O O O O O Si O O Si Si O O Si O O Si O O Si O Si O Si O Si O O O Si O O O O O Si Si O O O Si O O O O Si O O Si O O O O O Si O Si O Si Si Si O O O O Hf O O O Hf Hf O Hf O Hf Hf O O Hf O O O O Hf O O O O Hf Hf O O O Hf O O Hf O O O O Hf O Hf Hf O O Hf Hf Hf O O O O O O O O O Hf O O Hf Hf Hf Hf O O O O Hf O O O O O Mg O Mg O O O U O O Mg O U U O O O O Mg U O O O O", "tags": "000101011001010100111011011100010111100000010000100101010111101011000101121212111112222212121112122222221121222112121211212212111121221211222111111111111111111111111111", "positions_angstrom": [[7.743, 0.365, 5.478], [9.655, 6.299, 8.097], [7.18, 1.645, 6.353], [9.401, 6.114, 11.352], [1.966, 5.513, 5.68], [2.786, 3.732, 9.672], [10.245, 7.582, 7.312], [2.742, 9.676, 10.184], [9.4, 0.779, 10.121], [6.762, 8.245, 5.283], [7.498, 1.3, 7.931], [8.565, 4.764, 11.428], [8.402, 5.485, 7.446], [5.806, 1.905, 10.535], [0.429, 5.288, 8.018], [10.182, 10.499, 13.992], [3.124, 0.401, 6.704], [3.268, 7.054, 7.442], [5.359, 7.447, 13.381], [4.013, 1.502, 14.186], [7.537, 2.479, 12.422], [9.973, 4.476, 5.726], [8.388, 7.826, 13.997], [5.24, 7.303, 11.781], [5.882, 6.712, 7.271], [1.776, 5.805, 12.638], [9.078, 7.095, 12.635], [6.898, 10.061, 10.058], [1.796, 0.036, 7.574], [5.55, 1.588, 6.153], [4.544, 6.226, 8.029], [2.858, 8.189, 10.809], [3.195, 3.532, 8.121], [9.424, 6.592, 9.717], [2.137, 3.831, 14.897], [9.356, 1.019, 13.064], [1.638, 7.019, 13.645], [1.057, 1.199, 8.469], [6.973, 10.341, 8.48], [4.412, 6.795, 5.144], [4.245, 4.676, 7.646], [9.366, 8.758, 5.292], [4.045, 2.17, 8.229], [3.822, 0.102, 15.087], [7.913, 9.271, 5.872], [8.308, 4.665, 6.049], [7.144, 5.593, 5.245], [2.264, 9.379, 8.62], [6.887, 0.367, 15.861], [2.872, 6.86, 5.864], [5.365, 10.351, 8.122], [4.581, 6.444, 9.587], [7.734, 9.245, 7.521], [4.185, 10.386, 10.524], [6.051, 6.814, 5.659], [2.931, 2.451, 14.97], [7.751, 3.126, 6.023], [5.742, 0.344, 10.977], [1.574, 0.163, 10.758], [4.968, 6.104, 14.184], [8.674, 6.681, 18.612], [1.903, 3.441, 7.109], [1.91, 4.39, 13.403], [0.908, 4.65, 6.586], [6.072, 6.389, 18.036], [3.919, 6.972, 10.946], [0.64, 10.018, 6.603], [0.274, 8.526, 6.112], [4.538, 0.976, 7.271], [0.465, 1.162, 10.03], [1.712, 7.989, 5.474], [4.076, 8.469, 13.685], [8.939, 9.377, 14.071], [2.235, 5.899, 22.035], [5.06, 6.047, 19.738], [10.208, 2.404, 21.828], [2.923, 4.783, 15.97], [2.236, 9.4, 22.038], [9.93, 2.483, 19.686], [4.807, 9.355, 19.697], [0.756, 7.501, 20.106], [7.495, 0.431, 18.482], [6.205, 0.625, 20.168], [3.702, 9.398, 23.435], [6.366, 0.656, 22.333], [7.481, 2.407, 22.036], [4.954, 5.905, 21.851], [6.366, 7.653, 22.334], [6.831, 8.008, 13.598], [4.997, 0.652, 23.808], [3.722, 1.635, 12.637], [7.812, 4.156, 23.852], [6.577, 2.51, 16.258], [5.687, 4.116, 20.12], [1.18, 4.131, 20.073], [7.479, 9.405, 22.038], [3.069, 5.798, 11.652], [3.702, 2.398, 23.435], [8.958, 2.404, 23.416], [10.251, 7.654, 23.783], [7.81, 0.656, 23.851], [10.207, 5.903, 21.828], [3.7, 5.899, 23.433], [4.953, 9.404, 21.852], [8.942, 4.113, 20.208], [9.871, 2.388, 16.319], [2.554, 7.648, 23.852], [3.166, 2.641, 18.544], [2.554, 4.149, 23.851], [4.997, 7.65, 23.808], [1.122, 0.649, 22.316], [3.232, 7.431, 16.488], [2.144, 0.66, 18.697], [1.122, 4.149, 22.313], [8.88, 0.785, 19.863], [2.553, 0.648, 23.856], [2.051, 7.913, 18.416], [8.958, 5.903, 23.416], [10.001, 5.71, 19.611], [3.677, 0.61, 20.065], [10.252, 4.15, 23.784], [6.096, 7.72, 20.288], [10.249, 0.653, 23.784], [4.997, 4.152, 23.809], [5.858, 4.399, 16.27], [4.954, 2.406, 21.852], [6.132, 9.354, 18.148], [1.09, 8.738, 15.974], [4.885, 2.258, 19.713], [8.324, 2.165, 17.674], [2.236, 2.397, 22.037], [7.616, 7.771, 17.364], [1.121, 7.65, 22.313], [8.957, 9.403, 23.416], [7.432, 0.881, 13.865], [7.48, 5.904, 22.036], [5.786, 7.858, 16.061], [3.604, 7.647, 19.686], [7.812, 7.653, 23.85], [6.366, 4.154, 22.334], [10.207, 9.403, 21.828], [0.981, 9.538, 18.506], [1.107, 6.11, 18.003], [3.649, 5.3, 18.39], [0.536, 5.691, 11.508], [3.89, 2.392, 10.893], [0.712, 3.695, 15.629], [0.971, 4.31, 10.026], [8.46, 7.272, 15.514], [8.216, 2.576, 15.1], [5.554, 2.044, 14.525], [2.416, 8.746, 14.745], [6.216, 0.061, 12.501], [3.487, 9.654, 17.986], [9.99, 9.524, 19.782], [0.955, 0.926, 20.262], [8.37, 2.668, 10.771], [1.856, 4.22, 18.028], [10.246, 4.074, 18.05], [8.66, 9.331, 18.114], [1.097, 9.902, 13.519], [5.738, 1.75, 17.94], [5.165, 9.818, 16.443], [4.775, 6.071, 16.313], [10.341, 0.707, 15.447], [0.726, 1.918, 17.89], [0.407, 2.636, 10.716], [8.808, 3.344, 9.162]]}, "structure_after_r2SCAN": {"cell_angstrom": [10.5, 10.5, 29.0], "elements": "O Si Si Si O O O Si O O O O O O O Si O O Si Si O O Si O O Si O O Si O Si O Si O Si O O O Si O O O O O Si Si O O O Si O O O O Si O O Si O O O O O Si O Si O Si Si Si O O O O Hf O O O Hf Hf O Hf O Hf Hf O O Hf O O O O Hf O O O O Hf Hf O O O Hf O O Hf O O O O Hf O Hf Hf O O Hf Hf Hf O O O O O O O O O Hf O O Hf Hf Hf Hf O O O O Hf O O O O O Mg O Mg O O O U O O Mg O U U O O O O Mg U O O O O", "tags": "000101011001010100111011011100010111100000010000100101010111101011000101121212111112222212121112122222221121222112121211212212111121221211222111111111111111111111111111", "positions_angstrom": [[7.743, 0.365, 5.478], [9.655, 6.299, 8.097], [7.18, 1.645, 6.353], [9.476, 6.103, 11.301], [1.966, 5.513, 5.68], [2.774, 3.74, 9.662], [10.245, 7.582, 7.312], [2.744, 9.68, 10.177], [9.387, 0.749, 10.038], [6.762, 8.245, 5.283], [7.498, 1.3, 7.931], [8.713, 4.71, 11.396], [8.402, 5.485, 7.446], [5.848, 1.901, 10.446], [0.429, 5.288, 8.018], [10.269, 10.501, 13.849], [3.124, 0.401, 6.704], [3.268, 7.054, 7.442], [5.505, 7.446, 13.289], [4.057, 1.48, 14.044], [7.54, 2.458, 12.333], [9.973, 4.476, 5.726], [8.478, 7.836, 13.9], [5.359, 7.387, 11.681], [5.882, 6.712, 7.271], [1.836, 5.777, 12.535], [9.158, 7.09, 12.56], [6.89, 10.037, 10.047], [1.796, 0.036, 7.574], [5.55, 1.588, 6.153], [4.544, 6.226, 8.029], [2.902, 8.198, 10.799], [3.195, 3.532, 8.121], [9.413, 6.609, 9.694], [2.213, 3.802, 14.69], [9.41, 0.956, 12.88], [1.642, 6.946, 13.585], [1.057, 1.199, 8.469], [6.973, 10.341, 8.48], [4.412, 6.795, 5.144], [4.245, 4.676, 7.646], [9.366, 8.758, 5.292], [4.045, 2.17, 8.229], [3.866, 0.049, 14.867], [7.913, 9.271, 5.872], [8.308, 4.665, 6.049], [7.144, 5.593, 5.245], [2.264, 9.379, 8.62], [6.992, 0.344, 15.718], [2.872, 6.86, 5.864], [5.365, 10.351, 8.122], [4.608, 6.439, 9.575], [7.734, 9.245, 7.521], [4.175, 10.417, 10.476], [6.051, 6.814, 5.659], [2.962, 2.404, 14.847], [7.751, 3.126, 6.023], [5.732, 0.353, 10.935], [1.543, 0.118, 10.748], [5.291, 6.012, 14.002], [8.728, 6.697, 18.424], [1.903, 3.441, 7.109], [1.945, 4.301, 13.186], [0.908, 4.65, 6.586], [6.129, 6.388, 17.792], [3.998, 7.015, 10.934], [0.64, 10.018, 6.603], [0.274, 8.526, 6.112], [4.538, 0.976, 7.271], [0.455, 1.119, 10.017], [1.712, 7.989, 5.474], [4.126, 8.302, 13.641], [9.054, 9.369, 14.019], [2.325, 5.928, 21.787], [5.106, 6.072, 19.514], [10.298, 2.433, 21.581], [3.035, 4.814, 15.669], [2.326, 9.429, 21.79], [9.989, 2.485, 19.47], [4.876, 9.376, 19.476], [0.832, 7.516, 19.846], [7.565, 0.435, 18.247], [6.273, 0.645, 19.921], [3.791, 9.427, 23.188], [6.456, 0.684, 22.086], [7.571, 2.436, 21.788], [5.043, 5.934, 21.604], [6.456, 7.682, 22.086], [6.943, 8.111, 13.476], [5.086, 0.681, 23.56], [3.762, 1.664, 12.505], [7.902, 4.184, 23.604], [6.643, 2.537, 16.085], [5.729, 4.144, 19.85], [1.265, 4.18, 19.806], [7.568, 9.434, 21.791], [3.196, 5.83, 11.662], [3.791, 2.427, 23.188], [9.048, 2.433, 23.168], [10.34, 7.683, 23.535], [7.9, 0.686, 23.603], [10.297, 5.932, 21.581], [3.79, 5.928, 23.186], [5.043, 9.433, 21.604], [9.021, 4.127, 19.985], [9.922, 2.452, 16.121], [2.643, 7.677, 23.604], [3.225, 2.702, 18.335], [2.643, 4.178, 23.604], [5.087, 7.679, 23.561], [1.212, 0.678, 22.069], [3.231, 7.448, 16.28], [2.223, 0.694, 18.46], [1.211, 4.178, 22.066], [8.942, 0.799, 19.633], [2.643, 0.677, 23.609], [2.098, 7.936, 18.192], [9.048, 5.932, 23.168], [10.064, 5.729, 19.405], [3.741, 0.632, 19.825], [10.342, 4.179, 23.536], [6.167, 7.73, 20.025], [10.339, 0.682, 23.536], [5.087, 4.181, 23.562], [5.928, 4.397, 16.122], [5.044, 2.434, 21.605], [6.21, 9.346, 17.927], [1.07, 8.714, 15.843], [4.951, 2.276, 19.489], [8.378, 2.187, 17.459], [2.326, 2.426, 21.79], [7.681, 7.793, 17.206], [1.211, 7.679, 22.066], [9.047, 9.432, 23.168], [7.508, 0.833, 13.76], [7.57, 5.933, 21.789], [5.791, 7.873, 15.838], [3.667, 7.678, 19.438], [7.901, 7.682, 23.603], [6.456, 4.183, 22.087], [10.296, 9.432, 21.581], [1.06, 9.58, 18.291], [1.164, 6.112, 17.758], [3.709, 5.355, 18.108], [0.622, 5.708, 11.383], [3.947, 2.455, 10.801], [0.806, 3.748, 15.466], [0.93, 4.247, 9.967], [8.51, 7.227, 15.389], [8.276, 2.559, 14.892], [5.584, 2.016, 14.416], [2.433, 8.693, 14.645], [6.196, 0.07, 12.452], [3.561, 9.685, 17.726], [10.071, 9.565, 19.56], [1.029, 0.97, 20.009], [8.374, 2.643, 10.703], [1.902, 4.238, 17.777], [10.263, 4.095, 17.802], [8.744, 9.345, 17.905], [1.179, 9.851, 13.398], [5.773, 1.733, 17.703], [5.2, 9.858, 16.271], [4.858, 6.077, 16.103], [10.467, 0.783, 15.255], [0.817, 1.98, 17.652], [0.388, 2.59, 10.702], [8.845, 3.349, 9.116]]}, "run_times": ["melt and quench of 2 cells with the learned potential PET-MAD, 64 runs (168 atoms): 2,465 to 4,937 s each on 4 vCPUs (AMD EPYC, Intel Xeon).", "r²SCAN relaxation, 128 runs (168 atoms): 427 to 2,432 s each on 16 vCPUs (AMD EPYC, Intel Xeon).", "HSE06 single point, 4 runs (168 atoms): 837 to 1,033 s each on 16 vCPUs (AMD EPYC)."]}